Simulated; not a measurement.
{"material": "amorphous Ge₀.₉Al₀.₁O₁.₆₇N₀.₁₉ on Si", "family": "amorphous insulators on silicon, germanium and other cubic channels", "design": {"channel": "Si", "host": "Ge", "guest": "Al", "share": 0.1, "nitrogen": 0.1}, "what": "one periodic stack of amorphous Ge₀.₉Al₀.₁O₁.₆₇N₀.₁₉ and Si(001), with two interfaces", "formula": "Al4Ge40N10O87Si88", "method": "A stack is periodic, with two abrupt interfaces on Si(001), and has no native oxide, interlayer, hydrogen or fixed charge. The insulator has just enough extra anions to take the electrons of the faces' cut bonds. The insulator was melted and quenched between the faces by the learned potential PET-MAD, with every mass set to 25 u, under restraints that keep the channel whole, its back bonds free of anions, the anions apart and the film unpolarised. Then r²SCAN relaxed it for up to about eight steps at one k-point, with the channel's inner planes held, and lined up the two sides by the potentials at their atoms. The insulator's edges are medians over 6 cells of the glass alone, which PET-MAD quenched and r²SCAN relaxed. They are from PBE0 with 1/ε∞ of exact exchange, in one snapshot of PET-MAD's zero-point and 300 K vibrations. The channel's edges are HSE06's at r²SCAN's lattice, with the valence edge raised as spin–orbit coupling raises r²SCAN's. The code is our DFT code, but for the channel's lattice and spin–orbit shift and the glass's ε∞, which are VASP's.", "check_against_measurements": {"summary": "This method failed its check, against internal photoemission from one group on 12 channels and photoemission from seven groups on silicon. Between channels, a change in the insulator's conduction edge over the channel's valence edge was 0.68 eV off (root mean square), where 0.5 was allowed and predicting no change gives 0.70. A change of insulator was 0.69 eV off for electrons, against 0.64, and 0.87 for holes, against 0.92. Without silica, both were about twice as far off as predicting no change. Against internal photoemission, the conduction edges of insulators other than silica lay 0.5 eV too low on silicon, on average, and 0.5 eV too high on germanium. Barriers for holes were 0.7 eV too high on average, and Al₂O₃'s and HfO₂'s on silicon 0.9 to 2.3 eV too high. Nine of the alloy channels weren't compared, SiGe among them. The channel's gap, which the barrier for electrons subtracts, is unchecked, as are the density, the permittivity and the bonds.", "properties": {}}, "caveats": ["The potential feels no long-range field, and it sets where the ions near the interface end up, and so the interface's dipole. Melting eight pairs again in r²SCAN moved their mean barriers by up to 0.7 eV, and the standard errors leave that out.", "A stack has a gap if r²SCAN gives it over 0.3 eV at its one k-point. The others are averaged in, and the mean is unsound if they are the majority.", "By our own rule, a cell is partly crystallised if its cations' strongest Bragg peak is over half a perfect crystal's. Glassy ones have 0.15 to 0.4 of it, and some lie between.", "The hybrid's gaps of these glasses can miss those of real films by about 2 eV either way. Silica's is 9.9 eV against a measured 8.9 (Afanas'ev and Stesmans, 2000)."], "this_stack": {"electron_barrier_ev": null, "hole_barrier_ev": null, "r2scan_gap_at_one_k_point_ev": 0.013}, "mean_of_all_stacks": {"electron_barrier_ev": null, "hole_barrier_ev": null, "percent_with_a_gap": 10.0}, "partly_crystallised": false, "strongest_bragg_peak_of_the_cations": 0.226, "mean_atom_of_the_channel_faces": {"bonds_to_insulator_anions": 2.125, "bonds_to_insulator_cations": 0.062, "bonds_along_the_face": 0.0, "share_with_under_four_bonds": 0.0}, "largest_force_left_ev_angstrom": 0.176, "quench_ps": 14.1, "structure_from_learned_potential": {"lattice_angstrom": [[10.88, 0.0, 0.0], [0.0, 10.88, 0.0], [0.0, 0.0, 32.951]], "sites_fractional": [["Si", 0.9951, 0.9922, 0.4164], ["Si", 0.2828, 0.2701, 0.4129], ["Si", 0.9524, 0.4562, 0.4125], ["Si", 0.2524, 0.7506, 0.4153], ["Si", 0.5612, 0.0506, 0.4172], ["Si", 0.7526, 0.2516, 0.4006], ["Si", 0.4843, 0.48, 0.4115], ["Si", 0.808, 0.7666, 0.4155], ["Si", 0.1237, 0.3701, 0.3755], ["Si", 0.3923, 0.1256, 0.3741], ["Si", 0.1328, 0.8799, 0.3737], ["Si", 0.3708, 0.6224, 0.3722], ["Si", 0.6219, 0.3818, 0.3665], ["Si", 0.8843, 0.1168, 0.3689], ["Si", 0.6354, 0.8692, 0.3793], ["Si", 0.8844, 0.6198, 0.3694], ["Si", 0.0049, 0.2501, 0.3302], ["Si", 0.2576, 0.0034, 0.3323], ["Si", 0.0079, 0.7538, 0.3307], ["Si", 0.2448, 0.498, 0.3315], ["Si", 0.5, 0.2505, 0.3285], ["Si", 0.7509, 0.9956, 0.3303], ["Si", 0.5027, 0.7514, 0.333], ["Si", 0.7512, 0.5061, 0.3284], ["Si", 0.125, 0.125, 0.2889], ["Si", 0.375, 0.375, 0.2889], ["Si", 0.125, 0.625, 0.2889], ["Si", 0.375, 0.875, 0.2889], ["Si", 0.625, 0.125, 0.2889], ["Si", 0.875, 0.375, 0.2889], ["Si", 0.625, 0.625, 0.2889], ["Si", 0.875, 0.875, 0.2889], ["Si", 0.0, 0.0, 0.2476], ["Si", 0.25, 0.25, 0.2476], ["Si", 0.0, 0.5, 0.2476], ["Si", 0.25, 0.75, 0.2476], ["Si", 0.5, 0.0, 0.2476], ["Si", 0.75, 0.25, 0.2476], ["Si", 0.5, 0.5, 0.2476], ["Si", 0.75, 0.75, 0.2476], ["Si", 0.125, 0.375, 0.2064], ["Si", 0.375, 0.125, 0.2064], ["Si", 0.125, 0.875, 0.2064], ["Si", 0.375, 0.625, 0.2064], ["Si", 0.625, 0.375, 0.2064], ["Si", 0.875, 0.125, 0.2064], ["Si", 0.625, 0.875, 0.2064], ["Si", 0.875, 0.625, 0.2064], ["Si", 0.0, 0.25, 0.1651], ["Si", 0.25, 0.0, 0.1651], ["Si", 0.0, 0.75, 0.1651], ["Si", 0.25, 0.5, 0.1651], ["Si", 0.5, 0.25, 0.1651], ["Si", 0.75, 0.0, 0.1651], ["Si", 0.5, 0.75, 0.1651], ["Si", 0.75, 0.5, 0.1651], ["Si", 0.125, 0.125, 0.1238], ["Si", 0.375, 0.375, 0.1238], ["Si", 0.125, 0.625, 0.1238], ["Si", 0.375, 0.875, 0.1238], ["Si", 0.625, 0.125, 0.1238], ["Si", 0.875, 0.375, 0.1238], ["Si", 0.625, 0.625, 0.1238], ["Si", 0.875, 0.875, 0.1238], ["Si", 0.0003, 0.0033, 0.0813], ["Si", 0.2452, 0.2572, 0.0823], ["Si", 0.996, 0.5091, 0.0817], ["Si", 0.2471, 0.7537, 0.0827], ["Si", 0.5007, 0.9967, 0.0828], ["Si", 0.7523, 0.2469, 0.0846], ["Si", 0.4971, 0.5034, 0.0827], ["Si", 0.7497, 0.7503, 0.0809], ["Si", 0.1304, 0.3936, 0.0413], ["Si", 0.3806, 0.1353, 0.0466], ["Si", 0.1352, 0.8889, 0.0402], ["Si", 0.3736, 0.6319, 0.0433], ["Si", 0.6282, 0.3747, 0.0463], ["Si", 0.8741, 0.1284, 0.0407], ["Si", 0.6247, 0.8733, 0.0396], ["Si", 0.8711, 0.6304, 0.0368], ["Si", 0.987, 0.2762, 0.0032], ["Si", 0.2658, 0.9498, 0.983], ["Si", 0.0128, 0.7585, 0.9996], ["Si", 0.177, 0.5224, 0.9823], ["Si", 0.5169, 0.2404, 0.0051], ["Si", 0.7185, 0.0322, 0.9996], ["Si", 0.4775, 0.7662, 0.9989], ["Si", 0.7666, 0.4664, 0.0007], ["O", 0.682, 0.4933, 0.9622], ["Ge", 0.1531, 0.473, 0.818], ["O", 0.0848, 0.7905, 0.7536], ["O", 0.7803, 0.8624, 0.7913], ["O", 0.9898, 0.6841, 0.5128], ["O", 0.2511, 0.9814, 0.4989], ["Ge", 0.7272, 0.8478, 0.6536], ["Ge", 0.5718, 0.1109, 0.7835], ["O", 0.5216, 0.9559, 0.7916], ["O", 0.508, 0.7002, 0.9569], ["O", 0.2512, 0.8799, 0.8211], ["O", 0.0617, 0.9869, 0.6595], ["O", 0.774, 0.694, 0.66], ["O", 0.8699, 0.4627, 0.5275], ["O", 0.0604, 0.281, 0.889], ["O", 0.3441, 0.6984, 0.8833], ["Ge", 0.253, 0.8867, 0.5429], ["O", 0.3034, 0.545, 0.9567], ["Al", 0.3359, 0.6005, 0.5642], ["Ge", 0.7269, 0.4735, 0.5509], ["N", 0.7041, 0.8976, 0.5346], ["Ge", 0.7838, 0.5378, 0.8667], ["O", 0.0797, 0.7307, 0.674], ["O", 0.6347, 0.3451, 0.5439], ["Ge", 0.0344, 0.673, 0.7199], ["N", 0.0796, 0.0511, 0.8999], ["O", 0.6631, 0.1277, 0.7398], ["O", 0.8723, 0.3651, 0.9893], ["N", 0.7571, 0.8297, 0.5515], ["O", 0.907, 0.3139, 0.7409], ["O", 0.8493, 0.3478, 0.4221], ["O", 0.2897, 0.2482, 0.9063], ["N", 0.6204, 0.7016, 0.7533], ["O", 0.7553, 0.9899, 0.954], ["O", 0.2401, 0.9343, 0.7188], ["Ge", 0.2241, 0.3741, 0.5304], ["O", 0.3952, 0.9079, 0.57], ["Ge", 0.1835, 0.4248, 0.6998], ["Ge", 0.9297, 0.0237, 0.7892], ["O", 0.4544, 0.3126, 0.9678], ["O", 0.3836, 0.3757, 0.4241], ["Ge", 0.9146, 0.3137, 0.6883], ["O", 0.0535, 0.2019, 0.9672], ["Ge", 0.9313, 0.0517, 0.6397], ["O", 0.6165, 0.1385, 0.9904], ["Ge", 0.3713, 0.3532, 0.7696], ["O", 0.4183, 0.3113, 0.6669], ["O", 0.5616, 0.2266, 0.8943], ["O", 0.3571, 0.8326, 0.4375], ["Ge", 0.4854, 0.3328, 0.5632], ["O", 0.1444, 0.9706, 0.5727], ["O", 0.5095, 0.901, 0.7118], ["O", 0.1974, 0.6557, 0.812], ["O", 0.4425, 0.4537, 0.8946], ["O", 0.9576, 0.1505, 0.8209], ["Ge", 0.4314, 0.8214, 0.6131], ["O", 0.8515, 0.6479, 0.8314], ["O", 0.9789, 0.1472, 0.5999], ["Ge", 0.9691, 0.1552, 0.8744], ["Ge", 0.3762, 0.9579, 0.6917], ["O", 0.6638, 0.6189, 0.887], ["Ge", 0.5476, 0.6374, 0.4932], ["O", 0.8808, 0.6603, 0.7366], ["O", 0.7499, 0.7302, 0.9594], ["N", 0.7718, 0.9, 0.7063], ["Ge", 0.3194, 0.5515, 0.9038], ["O", 0.314, 0.8634, 0.6511], ["O", 0.4545, 0.5682, 0.5289], ["Ge", 0.4379, 0.305, 0.9153], ["Ge", 0.2215, 0.7551, 0.8548], ["O", 0.1616, 0.6891, 0.4481], ["Ge", 0.7205, 0.5425, 0.6506], ["Ge", 0.2279, 0.7907, 0.7766], ["Ge", 0.8593, 0.8066, 0.8365], ["O", 0.9076, 0.5014, 0.8962], ["O", 0.3999, 0.8948, 0.9929], ["O", 0.7838, 0.6934, 0.4573], ["Al", 0.1549, 0.8712, 0.6744], ["O", 0.435, 0.0774, 0.6647], ["O", 0.0406, 0.0609, 0.4578], ["Ge", 0.4327, 0.4666, 0.6524], ["O", 0.0863, 0.7761, 0.8822], ["Ge", 0.5848, 0.5435, 0.7326], ["Ge", 0.165, 0.1138, 0.4887], ["Ge", 0.5085, 0.8264, 0.7589], ["Ge", 0.87, 0.5937, 0.4923], ["Ge", 0.5191, 0.8221, 0.4456], ["O", 0.0693, 0.342, 0.6736], ["N", 0.8596, 0.1526, 0.6785], ["O", 0.5342, 0.9818, 0.4602], ["O", 0.712, 0.5374, 0.5983], ["Ge", 0.8176, 0.8519, 0.9366], ["N", 0.5694, 0.5366, 0.6762], ["O", 0.3051, 0.4054, 0.8146], ["O", 0.578, 0.8558, 0.632], ["O", 0.9654, 0.5205, 0.4556], ["O", 0.6728, 0.1467, 0.823], ["N", 0.2417, 0.7224, 0.5353], ["Ge", 0.0824, 0.8942, 0.9191], ["O", 0.4488, 0.4824, 0.7512], ["O", 0.2666, 0.0919, 0.9684], ["Al", 0.0476, 0.4362, 0.9036], ["O", 0.4829, 0.1946, 0.5909], ["O", 0.1781, 0.5086, 0.8786], ["O", 0.2866, 0.5149, 0.6708], ["O", 0.1807, 0.4812, 0.4925], ["O", 0.4497, 0.2143, 0.7793], ["O", 0.2304, 0.4758, 0.5711], ["N", 0.1411, 0.2184, 0.5326], ["O", 0.659, 0.1618, 0.4273], ["O", 0.3785, 0.3207, 0.5243], ["O", 0.7222, 0.3969, 0.8467], ["O", 0.4595, 0.4505, 0.5994], ["O", 0.2513, 0.3238, 0.735], ["Ge", 0.1422, 0.641, 0.4995], ["O", 0.1177, 0.6574, 0.9877], ["O", 0.0896, 0.4424, 0.9538], ["Ge", 0.7985, 0.0626, 0.7207], ["O", 0.8145, 0.8695, 0.8832], ["O", 0.2235, 0.8721, 0.9431], ["Ge", 0.1683, 0.1674, 0.9306], ["O", 0.3699, 0.7441, 0.7587], ["N", 0.9723, 0.844, 0.9566], ["O", 0.8301, 0.4327, 0.665], ["O", 0.2398, 0.2124, 0.4555], ["O", 0.8195, 0.9439, 0.6237], ["O", 0.7039, 0.4487, 0.7467], ["Ge", 0.7687, 0.7756, 0.7446], ["Al", 0.6411, 0.6306, 0.9389], ["O", 0.6965, 0.599, 0.5166], ["O", 0.3972, 0.6693, 0.6082], ["O", 0.897, 0.8824, 0.4272], ["Ge", 0.1292, 0.1311, 0.5807], ["O", 0.5545, 0.5328, 0.4507], ["O", 0.1036, 0.5328, 0.7313], ["Ge", 0.6932, 0.2466, 0.8644], ["Ge", 0.3851, 0.1936, 0.6329], ["Ge", 0.8493, 0.4354, 0.7737], ["O", 0.8186, 0.1844, 0.8913], ["O", 0.9824, 0.9075, 0.8232], ["O", 0.2317, 0.1868, 0.6179]]}, "structure_after_r2scan": {"lattice_angstrom": [[10.88, 0.0, 0.0], [0.0, 10.88, 0.0], [0.0, 0.0, 32.951]], "sites_fractional": [["Si", 0.9857, 0.9879, 0.4142], ["Si", 0.2809, 0.2699, 0.412], ["Si", 0.9528, 0.4569, 0.408], ["Si", 0.2518, 0.753, 0.4122], ["Si", 0.5573, 0.0555, 0.4174], ["Si", 0.7527, 0.2534, 0.401], ["Si", 0.4799, 0.481, 0.4119], ["Si", 0.795, 0.7658, 0.413], ["Si", 0.1238, 0.3687, 0.3742], ["Si", 0.3919, 0.1267, 0.3738], ["Si", 0.1262, 0.8788, 0.3727], ["Si", 0.3705, 0.6222, 0.3712], ["Si", 0.6197, 0.3825, 0.3676], ["Si", 0.8804, 0.1176, 0.3681], ["Si", 0.6296, 0.8703, 0.3793], ["Si", 0.8777, 0.6202, 0.3677], ["Si", 0.0036, 0.2489, 0.3296], ["Si", 0.2559, 0.0026, 0.3321], ["Si", 0.0046, 0.7521, 0.3298], ["Si", 0.2449, 0.4971, 0.3307], ["Si", 0.5, 0.2512, 0.3285], ["Si", 0.7481, 0.9952, 0.3301], ["Si", 0.5018, 0.7507, 0.3325], ["Si", 0.7474, 0.5037, 0.3278], ["Si", 0.125, 0.125, 0.2889], ["Si", 0.375, 0.375, 0.2889], ["Si", 0.125, 0.625, 0.2889], ["Si", 0.375, 0.875, 0.2889], ["Si", 0.625, 0.125, 0.2889], ["Si", 0.875, 0.375, 0.2889], ["Si", 0.625, 0.625, 0.2889], ["Si", 0.875, 0.875, 0.2889], ["Si", 0.0, 0.0, 0.2476], ["Si", 0.25, 0.25, 0.2476], ["Si", 0.0, 0.5, 0.2476], ["Si", 0.25, 0.75, 0.2476], ["Si", 0.5, 0.0, 0.2476], ["Si", 0.75, 0.25, 0.2476], ["Si", 0.5, 0.5, 0.2476], ["Si", 0.75, 0.75, 0.2476], ["Si", 0.125, 0.375, 0.2064], ["Si", 0.375, 0.125, 0.2064], ["Si", 0.125, 0.875, 0.2064], ["Si", 0.375, 0.625, 0.2064], ["Si", 0.625, 0.375, 0.2064], ["Si", 0.875, 0.125, 0.2064], ["Si", 0.625, 0.875, 0.2064], ["Si", 0.875, 0.625, 0.2064], ["Si", 0.0, 0.25, 0.1651], ["Si", 0.25, 0.0, 0.1651], ["Si", 0.0, 0.75, 0.1651], ["Si", 0.25, 0.5, 0.1651], ["Si", 0.5, 0.25, 0.1651], ["Si", 0.75, 0.0, 0.1651], ["Si", 0.5, 0.75, 0.1651], ["Si", 0.75, 0.5, 0.1651], ["Si", 0.125, 0.125, 0.1238], ["Si", 0.375, 0.375, 0.1238], ["Si", 0.125, 0.625, 0.1238], ["Si", 0.375, 0.875, 0.1238], ["Si", 0.625, 0.125, 0.1238], ["Si", 0.875, 0.375, 0.1238], ["Si", 0.625, 0.625, 0.1238], ["Si", 0.875, 0.875, 0.1238], ["Si", 0.0005, 0.0015, 0.0815], ["Si", 0.2445, 0.2556, 0.082], ["Si", 0.9967, 0.5066, 0.0816], ["Si", 0.2434, 0.7545, 0.0828], ["Si", 0.5035, 0.9917, 0.0824], ["Si", 0.7509, 0.2465, 0.0844], ["Si", 0.498, 0.4999, 0.083], ["Si", 0.7508, 0.7479, 0.0805], ["Si", 0.1259, 0.3865, 0.0406], ["Si", 0.3866, 0.1366, 0.0481], ["Si", 0.1284, 0.8828, 0.0393], ["Si", 0.377, 0.6347, 0.0459], ["Si", 0.6248, 0.3714, 0.0455], ["Si", 0.8719, 0.1235, 0.0417], ["Si", 0.6259, 0.8691, 0.0382], ["Si", 0.8695, 0.6234, 0.0364], ["Si", 0.9803, 0.2692, 0.0042], ["Si", 0.2572, 0.9393, 0.9825], ["Si", 0.013, 0.745, 0.9993], ["Si", 0.1641, 0.5081, 0.982], ["Si", 0.5203, 0.2318, 0.0038], ["Si", 0.7239, 0.0264, 0.9996], ["Si", 0.4734, 0.7626, 0.999], ["Si", 0.7637, 0.4614, 0.0006], ["O", 0.6819, 0.4899, 0.9616], ["Ge", 0.1516, 0.4447, 0.817], ["O", 0.0899, 0.7814, 0.754], ["O", 0.77, 0.854, 0.7879], ["O", 0.9908, 0.6943, 0.5072], ["O", 0.2375, 0.9738, 0.4967], ["Ge", 0.7171, 0.8474, 0.6494], ["Ge", 0.5635, 0.1033, 0.7766], ["O", 0.5133, 0.9488, 0.785], ["O", 0.4948, 0.6867, 0.9582], ["O", 0.2553, 0.8516, 0.8236], ["O", 0.0444, 0.9862, 0.6536], ["O", 0.7665, 0.6926, 0.6504], ["O", 0.827, 0.4903, 0.5149], ["O", 0.0501, 0.2641, 0.8907], ["O", 0.3395, 0.6707, 0.8861], ["Ge", 0.2397, 0.8825, 0.5415], ["O", 0.2943, 0.5098, 0.9574], ["Al", 0.3186, 0.5902, 0.5647], ["Ge", 0.6942, 0.5005, 0.5441], ["N", 0.7575, 0.9696, 0.5224], ["Ge", 0.7672, 0.5274, 0.8641], ["O", 0.0749, 0.7381, 0.6726], ["O", 0.6105, 0.3687, 0.5316], ["Ge", 0.0318, 0.6742, 0.7176], ["N", 0.0669, 0.0356, 0.9012], ["O", 0.6531, 0.1233, 0.7333], ["O", 0.8648, 0.3553, 0.9896], ["N", 0.7849, 0.8772, 0.5319], ["O", 0.9045, 0.3143, 0.738], ["O", 0.8515, 0.3503, 0.4216], ["O", 0.2815, 0.2284, 0.9053], ["N", 0.6109, 0.6983, 0.7456], ["O", 0.7696, 0.9879, 0.9544], ["O", 0.2285, 0.9558, 0.7105], ["Ge", 0.2054, 0.3678, 0.5294], ["O", 0.3869, 0.9036, 0.5656], ["Ge", 0.1765, 0.4249, 0.6949], ["Ge", 0.9633, 0.0092, 0.7851], ["O", 0.4552, 0.2939, 0.9652], ["O", 0.3785, 0.3773, 0.4251], ["Ge", 0.9073, 0.3137, 0.6851], ["O", 0.0477, 0.1985, 0.9675], ["Ge", 0.9152, 0.0553, 0.635], ["O", 0.6199, 0.1303, 0.9896], ["Ge", 0.366, 0.3445, 0.7635], ["O", 0.4064, 0.3148, 0.6598], ["O", 0.5518, 0.2017, 0.8899], ["O", 0.3522, 0.8522, 0.4289], ["Ge", 0.4726, 0.3362, 0.5558], ["O", 0.1326, 0.9671, 0.5711], ["O", 0.4946, 0.8968, 0.705], ["O", 0.197, 0.63, 0.8134], ["O", 0.4355, 0.4293, 0.8931], ["O", 0.9656, 0.1369, 0.8193], ["Ge", 0.4222, 0.8191, 0.6091], ["O", 0.8276, 0.6401, 0.8287], ["O", 0.9673, 0.1499, 0.5956], ["Ge", 0.9618, 0.1382, 0.8725], ["Ge", 0.3663, 0.9662, 0.6851], ["O", 0.6521, 0.6086, 0.8875], ["Ge", 0.5117, 0.6402, 0.4926], ["O", 0.8772, 0.6618, 0.7333], ["O", 0.7292, 0.734, 0.96], ["N", 0.7625, 0.8961, 0.702], ["Ge", 0.3116, 0.5223, 0.9047], ["O", 0.3039, 0.868, 0.6451], ["O", 0.4031, 0.5597, 0.5197], ["Ge", 0.432, 0.2798, 0.9132], ["Ge", 0.2198, 0.729, 0.8572], ["O", 0.1828, 0.6842, 0.4487], ["Ge", 0.7167, 0.5388, 0.6452], ["Ge", 0.2256, 0.7617, 0.7798], ["Ge", 0.8429, 0.7994, 0.8338], ["O", 0.8966, 0.484, 0.8896], ["O", 0.3943, 0.8904, 0.9926], ["O", 0.7672, 0.6949, 0.4564], ["Al", 0.1462, 0.88, 0.6695], ["O", 0.4367, 0.0778, 0.6569], ["O", 0.029, 0.0571, 0.4558], ["Ge", 0.4239, 0.4705, 0.646], ["O", 0.0835, 0.7544, 0.8828], ["Ge", 0.5775, 0.5382, 0.727], ["Ge", 0.1544, 0.1088, 0.4859], ["Ge", 0.4979, 0.8217, 0.7517], ["Ge", 0.8775, 0.6082, 0.4836], ["Ge", 0.5039, 0.8327, 0.4478], ["O", 0.0616, 0.342, 0.6692], ["N", 0.8493, 0.155, 0.6747], ["O", 0.525, 0.9921, 0.4612], ["O", 0.7253, 0.492, 0.5953], ["Ge", 0.8123, 0.8432, 0.9359], ["N", 0.565, 0.5291, 0.6706], ["O", 0.3057, 0.3882, 0.8104], ["O", 0.5699, 0.8506, 0.6264], ["O", 0.9731, 0.5347, 0.4487], ["O", 0.6607, 0.1423, 0.8167], ["N", 0.2259, 0.7186, 0.538], ["Ge", 0.0769, 0.8769, 0.9182], ["O", 0.4407, 0.4769, 0.7459], ["O", 0.2554, 0.0818, 0.9688], ["Al", 0.0336, 0.4217, 0.9024], ["O", 0.4836, 0.202, 0.5852], ["O", 0.1721, 0.4827, 0.878], ["O", 0.2791, 0.5174, 0.6664], ["O", 0.1564, 0.4755, 0.4928], ["O", 0.4374, 0.2011, 0.7701], ["O", 0.2125, 0.4649, 0.5713], ["N", 0.1255, 0.2122, 0.5293], ["O", 0.6596, 0.1624, 0.4274], ["O", 0.357, 0.3114, 0.5208], ["O", 0.7012, 0.3873, 0.8445], ["O", 0.4462, 0.4575, 0.592], ["O", 0.2427, 0.3221, 0.7298], ["Ge", 0.1425, 0.6389, 0.4985], ["O", 0.1279, 0.6507, 0.9903], ["O", 0.0635, 0.4506, 0.9524], ["Ge", 0.7961, 0.0598, 0.7185], ["O", 0.8045, 0.8573, 0.8824], ["O", 0.2193, 0.8613, 0.9422], ["Ge", 0.1565, 0.1544, 0.9304], ["O", 0.359, 0.7392, 0.753], ["N", 0.9673, 0.8188, 0.9546], ["O", 0.8296, 0.4457, 0.6676], ["O", 0.2326, 0.2054, 0.4529], ["O", 0.8026, 0.9482, 0.6189], ["O", 0.6953, 0.4446, 0.7434], ["Ge", 0.7613, 0.7737, 0.7406], ["Al", 0.631, 0.6245, 0.9392], ["O", 0.6339, 0.6423, 0.5285], ["O", 0.3887, 0.6654, 0.6064], ["O", 0.8886, 0.8777, 0.4258], ["Ge", 0.1177, 0.1275, 0.5776], ["O", 0.549, 0.5388, 0.451], ["O", 0.0992, 0.5319, 0.7274], ["Ge", 0.6818, 0.2333, 0.8599], ["Ge", 0.3822, 0.1943, 0.6261], ["Ge", 0.8399, 0.4318, 0.7704], ["O", 0.8082, 0.1702, 0.8858], ["O", 0.9743, 0.8901, 0.8241], ["O", 0.2276, 0.1824, 0.6125]]}, "definitions": "The barrier for holes is the channel's valence edge less the insulator's, and that for electrons is the insulator's conduction edge less the channel's. By our own rule, the glass's valence edge passes over one filled level for every 20 anions, which in oxides usually puts it 0.2 to 0.7 eV under the highest, and with nitrogen can put it further. Its conduction edge passes over up to as many empty levels that are spread over fewer than ten atoms.", "notes_on_the_results": {"why_null": "Most of this design's stacks have no gap, so charge can cross their interfaces and pin the line-up. The mean barriers are left null, as are those of each stack with no gap."}, "run_times": ["r²SCAN and HSE06 on the channel's crystal in our DFT code (8 atoms): 26 s on 16 vCPUs (Intel Xeon).", "melt, quench and vibrations of the glass with PET-MAD, 6 runs (117 atoms): 1,802 to 2,969 s each on 4 vCPUs (AMD EPYC, Intel Xeon).", "r²SCAN relaxation of the glass in our DFT code, 6 runs (117 atoms): 127 to 879 s each on 16 vCPUs (AMD EPYC, Intel Xeon).", "levels of the glass in our DFT code, once with HSE06 and twice with dielectric-dependent PBE0, 6 runs (117 atoms): 381 to 1,161 s each on 16 vCPUs (AMD EPYC, Intel Xeon).", "melt and quench of the insulator on the channel with PET-MAD, 10 runs (229 atoms): 546 to 2,068 s each on 16 vCPUs (AMD EPYC, Intel Xeon).", "r²SCAN relaxation of the stack in our DFT code, 10 runs (229 atoms): 94 to 533 s each on 16 vCPUs (AMD EPYC, Intel Xeon)."]}